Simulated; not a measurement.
{"formula": "La4CoN", "space_group": "C2/m", "property": "Bader charges", "method": {"name": "r²SCAN+rVV10, with Bader's analysis of the density", "program": "our DFT code", "known_error": "In our tests on over 100 crystals, our DFT code's and VASP's mean charges of an element differed by 0.01 e in the median, and by about 0.3 e at most, in perchlorates, where our DFT code's match a calculation with all the electrons."}, "notes": ["Sites are numbered by element in the order of the structure's list, and are given only where an element's atoms differ by 0.05 e or more.", "A Bader charge is not an oxidation state: in a salt it's usually smaller, and in an alloy it also counts how the atoms share the space.", "Our own script averages the atoms' charges, and gives any maximum of the density on a bond between two like atoms of a non-metal or metalloid to those atoms.", "Electrons between the atoms, as in an electride, count as an atom's unless the density has a maximum there."], "caution": "The crystal's structure or ground state is in some doubt; see the notes after the results.", "structure": {"cell": {"a": 13.35, "b": 3.971, "c": 6.559, "beta": 104.36}, "sites": [["La", "4i", 0.1094, 0, 0.3851], ["La", "4i", 0.3846, 0, 0.1485], ["Co", "2a", 0, 0, 0], ["N", "2d", 0, 0.5, 0.5]], "relaxed_in": "r²SCAN+rVV10", "starting_structure": "a calculated one from the Alexandria database"}, "values": {"mean_charges_e": {"La": 0.84, "Co": -1.58, "N": -1.78}, "charges_of_unlike_sites_e": {"La1": 0.81, "La2": 0.87}, "mean_basin_volumes_Å3": {"La": 32.0, "Co": 25.0, "N": 15.6}}, "ground_state": {"method": "r²SCAN+rVV10", "program": "our DFT code", "energy_above_hull_meV_per_atom": 93, "magnetic_order": "ferromagnetic", "kind_of_order_is_decided_in_this_method": false}, "notes_on_the_results": {"notes": ["The remaining notes are on the crystal's structure and ground state.", "The magnetic order is undecided, since no order with opposed spins was tried. DFT often gives a metal weak moments that the real one lacks, so this one's may not be real."]}, "run_times": {"this_property": ["Our DFT code, r²SCAN+rVV10 single point with Bader charges (6 atoms, 540 k-points, spin-polarised): 92 s on 16 vCPUs (AMD EPYC)."]}}